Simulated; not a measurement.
{"formula": "Y6SnSi2Te3", "space_group": "C2/m", "property": "band gap", "method": {"name": "HSE06, without phonons or spin–orbit coupling, but for the values that name the coupling", "program": "dft", "known_error": "In our tests HSE06 closed several narrow gaps, of up to 0.3 eV, and an optical one of 0.75 eV. A zero can also be false where the real crystal has a lower symmetry."}, "notes": ["The calculation keeps the crystal's symmetry, so it could miss a gap that needs orbitals or charges to order, or atoms to pair."], "structure": {"cell": {"a": 18.833, "b": 4.255, "c": 8.687, "beta": 104.2}, "sites": [["Y", "4i", 0.166, 0, 0.1073], ["Y", "4i", 0.1746, 0, 0.5664], ["Y", "4i", 0.4907, 0, 0.7515], ["Sn", "2a", 0, 0, 0], ["Si", "4i", 0.3323, 0, 0.6642], ["Te", "2c", 0, 0, 0.5], ["Te", "4i", 0.3353, 0, 0.1674]], "relaxed_in": "r²SCAN+rVV10", "starting_structure": "a calculated one from the Alexandria database"}, "values": {"band_gap_eV": 0.0, "band_gap_with_spin_orbit_eV": 0.0}, "ground_state": {"method": "r²SCAN+rVV10", "program": "dft", "energy_above_hull_meV_per_atom": 25, "band_gap_eV": 0.0, "band_gap_with_spin_orbit_eV": 0.0, "magnetic_order": "none"}, "notes_on_the_results": {"notes": ["When HSE06 is made self-consistent with spin–orbit coupling, there is still no gap."]}, "run_times": {"this_property": ["HSE06 single point with band energies (12 atoms, 60 k-points, bands at 7 k-points): 37 s on 16 vCPUs (AMD EPYC).", "r²SCAN+SOC single point with band energies (12 atoms, 96 k-points, with a search for the band edges over many further k-points): 65 s on 16 vCPUs (AMD EPYC).", "HSE06+SOC single point with band energies (12 atoms, 60 k-points, bands at 2 k-points): 5.4 min on 16 vCPUs (AMD EPYC).", "r²SCAN single point (12 atoms, 36 k-points): 13 s on 4 vCPUs (AMD EPYC).", "r²SCAN single point (12 atoms, 288 k-points): 14 s on 16 vCPUs (AMD EPYC).", "r²SCAN single point with band energies (12 atoms, 135 k-points, bands at 204 k-points): 12 s on 16 vCPUs (AMD EPYC).", "Together these used 2.0 vCPU-hours."]}}